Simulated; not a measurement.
{"formula": "CuMnAsS4", "space_group": "Imma", "property": "lattice thermal conductivity", "of": {"temperature_K": 300}, "method": {"name": "the phonons' Boltzmann equation with three-phonon, four-phonon and isotope scattering but none by electrons or spins, and wave-like tunnelling between branches, on forces from r²SCAN", "program": "The DFT code, phono3py 4.13 and FourPhonon 1.3, with our own scripts for the force constants", "known_error": "In our test on six metals, against the lattice's part in published calculations that have the electrons' scattering, three came within 15% and three were about 2 to 4 times too high, and four carbides and nitrides that we checked for their high values were 4 to 9 times too high."}, "notes": ["The crystal is taken as perfectly ordered, and any mixing of its elements on one kind of site, as in a solid solution, would usually lower the conductivity, and greatly if their masses differ widely.", "The conductivity is a mean over directions, for the perfect lattice as it is at 0 K, whether or not that survives to this temperature.", "The force constants were fitted to the forces in 98 randomly displaced supercells, without the long-range forces of Born charges, which need a gap.", "The forces are those of the ferromagnetic state that was calculated, at 0 K. Heat that the spins carry is left out, and so is their scattering of phonons. That scattering would lower the lattice's part, above all where the spins are disordered.", "In r²SCAN the crystal has no gap, or one of under 0.1 eV. Heat that electrons carry, which is most of a good metal's, is left out, and so is their scattering of phonons. In our test, InAs, InSb and black phosphorus, whose calculated gaps are under 0.1 eV, came within 13% of their measured conductivities. Cu, TiC and θ-TaN came within 15% of the lattice's part in published calculations that have that scattering, but W was 4 times as high. Al was about 2 to 3.5 times as high as published even without it. TiN, HfN, TaC and NbC, which were checked for their high values, were 4 to 9 times as high as published lattice parts.", "The strongest bonds set the cubic forces' share, which says little of a loosely held atom.", "The carriers' medians are weighted by the heat that each mode carries, and that of the free path needn't be the product of the other two. These medians follow whichever modes still carry the heat, so more scattering can raise them.", "Branches are counted from the lowest at each wavevector.", "The phonons' mesh has 490 wavevectors, and a listed mode's share of the heat is that of all its equivalent wavevectors together. The modes nearest Γ also stand for the longer waves that the mesh misses, so their shares, and those of the lowest frequencies, depend on the mesh.", "Tunnelling between branches is in the conductivity, and is left out of the shares of the heat and of the medians.", "The heat capacity and the diffusivity too are the vibrations' alone.", "The supercells' electrons are smeared by 0.2 eV, which weakens any anomaly that comes from the Fermi surface.", "Wavevectors q are in the reciprocal axes of the conventional cell.", "The remaining notes are on the crystal's structure and ground state.", "Without a U, r²SCAN can turn an insulating sulfide or selenide with moments into a metal, as r²SCAN did GaV₄S₈ in our tests, though most such metals had no gap in HSE06 either.", "r²SCAN can give a metal moments that are too large, or that the real one lacks, and can choose the wrong order."], "values": {"conductivity_W_per_m_K": 3.3, "conductivity_by_axis_W_per_m_K": {"a": 3.6, "b": 2.9, "c": 3.3}, "isotopically_pure_conductivity_W_per_m_K": 3.3, "conductivity_in_100_nm_grains_W_per_m_K": 2.2, "conductivity_by_axis_within_one_100_nm_grain_W_per_m_K": {"a": 2.5, "b": 1.9, "c": 2.1}, "frequency_below_which_heat_is_carried_in_100_nm_grains_cm-1": {"50%": 59, "90%": 172}, "percent_of_heat_by_the_lowest_three_branches_in_100_nm_grains": 68, "lattice_thermal_diffusivity_mm2_per_s": 1.5, "isochoric_heat_capacity_MJ_per_m3_K": 2.1, "heat_carriers": {"median_free_path_nm": 40, "median_speed_km_per_s": 2.7, "median_lifetime_ps": 13, "percent_of_heat_capacity_that_carries_half_the_heat": 0.49}, "frequency_below_which_heat_is_carried_cm-1": {"50%": 44, "90%": 138}, "percent_of_heat_by_frequency_cm-1": {"0 to 40": 44, "40 to 60": 24, "60 to 80": 12, "80 to 100": 5, "100 to 120": 2, "120 to 140": 3, "140 to 160": 2, "160 to 180": 2, "180 to 200": 2, "over 200": 4}, "percent_of_heat_by_branch": {"1": 25, "2": 36, "3": 17, "4": 4, "5": 2, "6": 1, "7 to 42": 14}, "modes_that_carry_the_most_heat": [{"branch": 1, "at": "q = (0, 0, 1/5)", "equivalent_wavevectors": 2, "frequency_cm-1": 21, "speed_km_per_s": 3.1, "lifetime_ps": 93, "percent_of_heat": 3.7}, {"branch": 2, "at": "q = (1/7, 0, 0)", "equivalent_wavevectors": 2, "frequency_cm-1": 22, "speed_km_per_s": 3.3, "lifetime_ps": 81, "percent_of_heat": 3.7}, {"branch": 2, "at": "q = (1/7, 1/7, 1/5)", "equivalent_wavevectors": 8, "frequency_cm-1": 37, "speed_km_per_s": 3.1, "lifetime_ps": 29, "percent_of_heat": 3.5}, {"branch": 2, "at": "q = (0, 1/7, 0)", "equivalent_wavevectors": 2, "frequency_cm-1": 22, "speed_km_per_s": 3.3, "lifetime_ps": 71, "percent_of_heat": 3.3}, {"branch": 1, "at": "q = (1/7, 1/7, 0)", "equivalent_wavevectors": 4, "frequency_cm-1": 30, "speed_km_per_s": 3.0, "lifetime_ps": 47, "percent_of_heat": 3.2}, {"branch": 2, "at": "q = (0, 0, 1/5)", "equivalent_wavevectors": 2, "frequency_cm-1": 22, "speed_km_per_s": 3.3, "lifetime_ps": 60, "percent_of_heat": 2.7}, {"branch": 3, "at": "q = (0, 0, 1/5)", "equivalent_wavevectors": 2, "frequency_cm-1": 35, "speed_km_per_s": 5.2, "lifetime_ps": 23, "percent_of_heat": 2.6}, {"branch": 2, "at": "q = (1/7, 1/7, 0)", "equivalent_wavevectors": 4, "frequency_cm-1": 31, "speed_km_per_s": 3.0, "lifetime_ps": 37, "percent_of_heat": 2.5}], "heat_capacity_weighted_anharmonic_linewidth_percent_of_frequency": 3.9, "cubic_forces_at_classical_thermal_displacements_percent_of_harmonic": 19, "four_phonon_percent_of_heat_carrying_phonons_scattering": 9, "tunnelling_percent_of_conductivity": 11}, "structure": {"cell": {"a": 7.084, "b": 7.119, "c": 10.049}, "sites": [["Cu", "4e", 0, 0.25, 0.6216], ["Mn", "4a", 0, 0, 0], ["As", "4c", 0.25, 0.25, 0.25], ["S", "8h", 0, -0.0005, 0.7629], ["S", "8i", 0.2336, 0.25, 0.0022]], "relaxed_in": "r²SCAN", "starting_structure": "a calculated one from the Alexandria database"}, "ground_state": {"method": "r²SCAN", "program": "dft", "energy_above_hull_meV_per_atom": 58, "magnetic_order": "ferromagnetic"}, "notes_on_the_results": {"notes": ["The conductivity would be 10% higher without four-phonon scattering, and 1% lower in the relaxation-time approximation.", "Our own correction for the longest sound waves, which phono3py's mesh samples poorly, gives 16% of the conductivity.", "The grains' walls are taken to scatter every phonon. The conductivity in grains includes 0.35 W/(m K) of tunnelling, which was calculated again with the walls' scattering added to the modes' widths. The values by axis within one grain include tunnelling.", "Tunnelling isn't calculated again for the mean values without four-phonon scattering and with one isotope of each element, but is held at 0.35 W/(m K).", "By the fitted force constants, the lowest optical mode at Γ is 63 cm⁻¹, moving the atoms mostly along b, with 97% of its kinetic energy on As; and the lowest mode of the waves that double the cell, at the zone-boundary point q = (0, 0, 1), is 42 cm⁻¹, moving the atoms mostly along b, with 93% of its kinetic energy on As. A mode can be low because its atoms are heavy, so these shares needn't show which atom is held most loosely. But a separate calculation by frozen waves gave 28 cm⁻¹ for the lowest mode of the waves that double the cell. So at least one of the two calculations is off there, and the conductivity may be too.", "A separate calculation of its harmonic spectrum, by frozen waves, found no imaginary mode at its own wavevectors."]}, "run_times": {"this_property": ["Drawing of randomly displaced supercells: 1 s on 4 vCPUs (AMD EPYC).", "r²SCAN single point, 104 runs (spin-polarised): from 28 s (42 atoms, 24 k-points) to 4.1 min (70 atoms, 50 k-points) on 16 vCPUs, summing to 2.1 h.", "phono3py and FourPhonon, phonon Boltzmann transport with three-phonon scattering and randomly sampled four-phonon processes, after a fit of force constants to given forces (14 atoms, 490 three-phonon q-points): 4.5 min on 16 vCPUs (AMD EPYC).", "Together these used 35 vCPU-hours."]}}